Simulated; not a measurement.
{"formula": "Sr2NiRh3Ga4", "space_group": "P-4m2", "property": "relaxed structure and formation energy", "method": {"name": "r²SCAN", "program": "dft", "known_error": "On alloys and other crystals with few anions or none in our tests, it missed measured formation enthalpies by 0.05 eV per atom and volumes by 1.5% on average. Its competing phases and elements may have used any of our builds. Put on one zero, their energies agreed within 0.13 meV per atom in nine of ten, but about one magnetic run in fifty ended in another state."}, "notes": ["A learned potential took the relaxation's first steps, and DFT finished it. No distortion of lower symmetry was looked for, except any that an order of spins or orbitals brings, so the crystal may be unstable against one.", "The hull is built from a list of measured and predicted phases of these elements, in the same method. Most of those were relaxed by a learned potential and then loosely by DFT, which in a few left the potential's cell as it was.", "In our tests the cohesive energies of 22 transition metals missed by 0.4 eV per atom on average, and a compound carries its elements' errors in proportion.", "The states at the Fermi level are averaged over about 0.1 eV.", "A label such as Rh1 counts that element's sites, in the structure's order.", "Our list of phases has no other structure of this formula, so none was compared."], "structure": {"cell": {"a": 4.266, "c": 10.236}, "sites": [["Sr", "2g", 0, 0.5, 0.2441], ["Ni", "1a", 0, 0, 0], ["Rh", "1b", 0.5, 0.5, 0], ["Rh", "2g", 0, 0.5, 0.6289], ["Ga", "1c", 0.5, 0.5, 0.5], ["Ga", "1d", 0, 0, 0.5], ["Ga", "2g", 0, 0.5, 0.879]], "relaxed_in": "r²SCAN", "before_relaxation": {"source": "a calculated one from the Alexandria database", "space_group": "P-4m2", "cell": {"a": 4.272, "c": 10.515}, "sites": [["Sr", "2g", 0, 0.5, 0.2446], ["Ni", "1a", 0, 0, 0], ["Rh", "1b", 0.5, 0.5, 0], ["Rh", "2g", 0, 0.5, 0.6313], ["Ga", "1c", 0.5, 0.5, 0.5], ["Ga", "1d", 0, 0, 0.5], ["Ga", "2g", 0, 0.5, 0.8785]]}}, "values": {"formation_energy_eV_per_atom": -0.632, "energy_above_hull_meV_per_atom": 56, "cohesive_energy_eV_per_atom": 4.22, "band_gap_eV": 0.0, "states_at_fermi_level_per_eV_per_atom": 0.4, "unenhanced_sommerfeld_coefficient_mJ_per_K2_per_mol_of_atoms": 0.95, "density_g_per_cm3": 7.32, "volume_Å3_per_atom": 18.63, "magnetic_order": "none", "dimensions_of_bonding": 3, "is_polar": false, "nearest_neighbours_Å": {"Ni–Ga": 2.47, "Rh–Ga": 2.47, "Sr–Ga": 3.27}, "neighbours": {"Sr": "8 Ga (4 at 3.27 and 4 at 3.38 Å), 6 Rh (4 at 3.28 and 2 at 3.29 Å) and 2 Ni at 3.29 Å", "Ni": "4 Ga at 2.47 Å, 4 Rh at 3.02 Å and 4 Sr at 3.29 Å [distorted cuboctahedron]", "Rh1": "4 Ga at 2.47 Å, 4 Ni at 3.02 Å and 4 Sr at 3.29 Å [distorted cuboctahedron]", "Rh2": "5 Ga (4 at 2.51 and 1 at 2.56 Å) and 4 Sr at 3.28 Å", "Ga1 and Ga2": "4 Rh at 2.51 Å, 4 Ga at 3.02 Å and 4 Sr at 3.38 Å", "Ga3": "2 Ni at 2.47 Å, 3 Rh (2 at 2.47 and 1 at 2.56 Å) and 4 Sr at 3.27 Å"}, "lowest_mixture_of_other_formulas": [{"formula": "SrRh2Ga2", "space_group": "Fddd", "share_of_atoms": 0.7, "formation_energy_eV_per_atom": -0.768, "structure_is_from": "the Materials Project"}, {"formula": "SrNi2Ga3", "space_group": "Cmcm", "share_of_atoms": 0.12, "formation_energy_eV_per_atom": -0.506, "structure_is_by_analogy": true}, {"formula": "SrNi3Ga2", "space_group": "P6/mmm", "share_of_atoms": 0.12, "formation_energy_eV_per_atom": -0.39, "structure_is_from": "OQMD"}, {"formula": "SrRhGa", "space_group": "P4/nmm", "share_of_atoms": 0.06, "formation_energy_eV_per_atom": -0.699, "structure_is_from": "OQMD"}], "energy_above_that_mixture_meV_per_atom": 56}, "notes_on_the_results": {"notes": ["The formation energy is relative to fcc Sr (ferromagnetic in r²SCAN, unlike the real metal; the moments lower that metal by about 8 meV per Sr atom), ferromagnetic fcc Ni, fcc Rh and α-Ga.", "No lower state came from starting with parallel spins."]}, "run_times": {"relaxation_and_ground_state": ["The learned potential PET-OMat, first guess at the structure, which DFT may not use (10 atoms): 11 s on 4 vCPUs (AMD EPYC).", "r²SCAN single point, 5 runs (10 atoms): from 16 s (64 k-points, spin-polarised) to 33 s (486 k-points) on 4 vCPUs (AMD EPYC), summing to 2.0 min.", "r²SCAN relaxation (10 atoms, 196 k-points, 5 steps): 33 s on 4 vCPUs (AMD EPYC).", "r²SCAN single point with band energies (10 atoms, 256 k-points, bands at 126 k-points): 14 s on 16 vCPUs (AMD EPYC).", "Together these used 15 vCPU-minutes."]}}